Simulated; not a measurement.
{"film": "amorphous In–Ga–Zn oxide (In:Ga:Zn = 1:1:2)", "defect": "one H in an oxygen vacancy", "series": "Single H atoms in oxygen vacancies in amorphous In–Ga–Zn oxide (In:Ga:Zn = 1:1:2), from site to site", "method": "Plane-wave PAW DFT in our DFT code, at the one k-point (¼, ¼, ¼) and at the film's own fixed lattice. r²SCAN found the structures, with the middle of a smooth cutoff at 330 eV in the searches and then at 540 eV. HSE06, DD-PBE0 and HISS are single points at those structures, at 510 eV. DD-PBE0 has 1/ε∞ = 0.28 of exact exchange, by the film's calculated ε∞, and HISS is a double range-separated hybrid. An even number of electrons was relaxed without spin, and then tested for a lower magnetic state in r²SCAN, but in the hybrids only at saddles with a narrow gap. \"HSE06, relaxed\" is no single point, but has each structure converged again in HSE06. At each charge DFT relaxed starting structures about the site, and for a full shell that stayed there a learned potential proposed more. The lowest form at the site was taken, which needn't be the lowest in the cell. Where hops were searched, it then settled, step by step, into any lower minimum that it reaches with its electrons kept, either over less than 0.2 eV or, if that minimum is no hop away, by a way no higher than its lowest hop. Values are for the settled form unless they say otherwise. Only forms with the H on metal were searched, and a hydroxyl beside trapped electrons may lie lower. Further electrons count as the defect's if a metal within 4.2 Å of the H has a good share of them, so their trap may be a new bond beside it. Some starts at −1 moved metals or an O by 1 to 3 Å to make room for one, and how fast such a form arises is unknown. The learned potential followed up only the first round of those starts, and only where that gave a new or lower form. A formation energy has the Fermi level at the conduction edge, counts O from ½O₂ and H from ½H₂ at rest, and has Kumagai and Oba's correction for a charge's images. A level (q/q′) is the Fermi level at which those charges tie. Levels are counted from the same method's conduction edge in the perfect cell, with its atoms at rest, so a negative one is in the gap and a positive one in the band. That edge is at Γ, from a 2×2×2 mesh. Electrons that spread over more than a quarter of the atoms are the band's, and give no value. Atoms' shares and charges, lengths and harmonic wavenumbers are r²SCAN's. A free energy adds the ideal gas and three modes for each atom that comes or goes, and no other change in the film's vibrations or edges. To see whether the glass itself had relaxed, each full shell's form was undone, with any missing O put back in the best of up to 25 holes. A form one hop away wasn't, and may include such a gain. It's the end of one of the lowest few hops, and others may end lower. In, Ga and Zn count as bonded to O within 2.65, 2.35 and 2.5 Å, and to H within 2.45, 2.2 and 2.25. A bond to O is broken or made if it passes that by 0.15 Å on both sides. Coordinates are in Å from the O, the vacant site, the H or the middle of two H.", "film's_making": "The film is modelled by 8 cubic, periodic and stoichiometric cells of 162 atoms, with no surface and no hydrogen of their own. A learned potential cooled each from a melt, at 30 K/ps from 1,900 to 700 K, at no pressure. Most compositions were cooled more slowly, but those like this one then tend to crystallise. r²SCAN relaxed the cells to zero pressure, though a cube keeps a shear stress of about 1 GPa, and aged them: it put a vacancy (neutral, and +2) or a proton at each O, or a hydride beside each metal atom, relaxed, undid that and relaxed again, and kept any form that was over 0.04 eV lower with no O–O or metal–metal bond. A wider search can still find lower ones. A sputtered or ALD film isn't made so, and its structure may differ.", "known_errors": "At 34 sites r²SCAN's search was repeated with twice the effort and another seed. Of their 60 forms, 49 kept their energy within 0.05 eV. Seven came out lower, by up to 0.4 eV (about 30% of r²SCAN's gap), and four higher, by up to 0.75. Forms in five compositions were relaxed again in cells eight times as large, in r²SCAN at the lower cutoff and with no new search. Some bare vacancies then gave their electrons to the band, and fell by 0.4 to 1.5 eV (30% of r²SCAN's gap or more), so the small cell can hold forms that a film wouldn't. They were all three neutral ones whose filled level lay within 0.3 eV of the conduction edge, three of 13 from there to 0.7, and seven of nine at +1 within 0.6, but none of 13 deeper forms. With electrons kept at the defect, 39 levels moved by 0.05 eV (root mean square; 4% of that gap), and 81 formation energies by 0.06, but 20 others, in which more than five atoms move over 0.5 Å, by 0.18 (15%). At the same structures, 16 r²SCAN levels differed in VASP by 0.04 eV, and 40 formation energies by 0.07 (root mean squares; 3 and 5% of the gap). From each method's conduction edge, 29 levels lay on average 0.57 eV higher in r²SCAN than in the RPA with G₀W₀'s edge, and 0.40 higher in HSE06 (19 and 14% of G₀W₀'s gap). DD-PBE0's and HISS's differed from the RPA's by 2 and 5% of it (root mean squares), though their gaps are 17% wider. Those tests were made before starts that rearrange the film were added at −1. With about twice the starts, that form's energy then stayed within 0.05 eV at 11 of 16 sites, fell at two, by up to 0.7 eV (about half of r²SCAN's gap), and rose at three, by up to 0.5. In cells eight times as large, 20 forms with two electrons trapped beside one H were relaxed again too. Five of the nine whose filled level lay over r²SCAN's conduction edge or within 0.3 eV of it gave them to the band, but none of 11 deeper ones. With their electrons kept, their levels moved by 0.05 eV (root mean square; 3% of r²SCAN's gap). ", "lab_check": "We found no measured thermodynamic level or formation energy of this defect in an amorphous film, so those and their trends with composition are unchecked. In crystalline ZnO, r²SCAN makes H on an O site a shallow donor, as is observed. Five of hydrogen's harmonic wavenumbers in crystalline ZnO and In₂O₃ were 5.3% from measured ones in r²SCAN (root mean square, with the stretches' anharmonicity taken out), which just misses our bar of 5%. This defect's two were 8% low and 5% high. HSE06's gap of amorphous InGaZnO₄ is 21% under measured ones, and DD-PBE0's and HISS's are 8 to 9% over.", "cell": {"atoms": "In18 Ga18 Zn36 O90", "side_Å": 12.83, "film's_density_g/cm³": 5.67}, "site": "cell 5, site 81 (InGaZn2), an O that was chosen at random, apart from its cell's others", "that_O_in_the_perfect_film": {"its_metals_(and_how_many_O_each_has)": "Zn at 1.94 Å (4 O), Zn at 2.00 Å (4 O), In at 2.12 Å (5 O), Ga at 2.14 Å (5 O)", "Bader_charge_e": -1.28, "electron's_potential_energy_over_the_mean_at_O_eV": -0.39, "atoms_within_3.5_Å_xyz": "O 0.00 0.00 0.00; Zn -0.58 -1.82 -0.34; Zn -1.70 0.74 -0.75; In 1.73 0.58 -1.07; Ga 0.33 1.36 1.62; O 1.16 2.35 0.23; O 0.64 -0.07 2.82; O -1.25 2.27 1.37; O -1.10 -2.47 1.54; O -1.09 2.47 -1.69; O 0.58 -2.71 -1.60; O 1.05 0.76 -3.01; O -3.26 0.50 0.32; Zn -1.16 -1.22 2.99"}, "cell's_gap_eV": {"r²SCAN": 1.43, "HSE06": 2.56, "DD-PBE0": 3.55, "HISS": 3.47, "HSE06, relaxed": 2.6}, "calculated_static_permittivity_in_the_correction": 11.5, "charges": [{"charge": "+1", "starting_structures": "26", "hydrogen_is": "H on metal", "hydrogen": [{"nearest_O_Å": 2.735, "its_metals": "Zn at 1.68 Å (3 O), Zn at 1.77 Å (3 O), In at 2.25 Å (4 O)", "Bader_charge_e": -0.45}], "from_the_chosen_site_Å": 0.52, "film's_change": {"furthest_move": "Ga by 0.33 Å"}, "atoms_within_3.5_Å_xyz": "H 0.00 0.00 0.00; Zn -0.44 -1.63 -0.02; Zn -1.52 0.84 -0.33; In 2.02 0.74 -0.66; O 1.38 2.26 0.69; O 0.79 -2.54 -1.16; Ga 0.63 1.74 2.31; O 1.24 0.90 -2.54; O -0.88 2.57 -1.22; O -0.88 -2.21 1.89; O -1.01 2.32 1.75; O -2.18 0.38 -2.24; O -3.04 0.66 0.77; O -2.10 -2.43 -0.63; O 0.88 0.16 3.25", "H's_wavenumbers_cm⁻¹": [1362, 988, 623], "formation_energy_eV": {"r²SCAN": 3.38, "HSE06": 3.45, "DD-PBE0": 3.89, "HISS": 3.99, "HSE06, relaxed": 3.47}, "of_which_the_images'_correction_in_r²SCAN_eV": 0.13, "a_lower_form_one_hop_away": {"hop": "from H on metal to a hydroxyl", "barrier_in_r²SCAN_eV": 1.25, "formation_energy_eV": {"r²SCAN": 2.64, "HSE06": 2.66, "DD-PBE0": 3.13, "HISS": 3.37, "HSE06, relaxed": 2.68}}, "to_add_for_a_free_energy_eV": {"for its O, against 0.2 bar of O₂": {"100 °C": -0.39}, "for its H, against 0.05 bar of H₂": {"100 °C": 0.3, "250 °C": 0.42}, "note": "Those two gases can't be in equilibrium together. In H₂, water sets a far lower potential for O, which wasn't calculated."}}, {"charge": "0", "starting_structures": "10, of which 9 gave electrons to the conduction band and 1 trapped their charge elsewhere in the film", "no_form": "r²SCAN found none here, and the hybrids weren't tried."}, {"charge": "−1", "starting_structures": "68, of which 35 gave electrons to the conduction band and 5 trapped their charge elsewhere in the film", "hydrogen_is": "H on metal", "hydrogen": [{"nearest_O_Å": 2.863, "its_metals": "Zn at 1.62 Å (3 O), Zn at 1.66 Å (3 O), In at 2.37 Å (4 O)", "Bader_charge_e": -0.44}], "trapped_electrons": {"of_the_highest_filled_level": "Ga with 3 O has 20% (and gains 0.70 e), In with 4 O has 13% (and gains 0.49 e)", "closest_of_those_metals": "Ga–In at 2.74 Å, against 3.13 in the perfect film"}, "from_the_chosen_site_Å": 0.79, "film's_change": {"furthest_move": "O by 1.24 Å", "move_over_0.5_Å": "1 O", "bonds_broken": "1 Ga–O and 1 Zn–O", "bonds_made": "1 Ga–O and 1 Zn–O"}, "atoms_within_3.5_Å_xyz": "H 0.00 0.00 0.00; Zn -0.29 -1.59 0.10; Zn -1.38 0.89 -0.24; In 2.17 0.94 -0.10; O 1.58 1.00 -2.17; O 0.97 -2.54 -0.99; Ga 1.03 1.53 2.31; O -0.88 2.66 -1.06; O -0.62 2.30 1.84; O -2.08 0.42 -2.16; O -0.70 -2.15 2.05; O -2.86 0.72 0.93; O -1.95 -2.42 -0.49; Ga 0.69 2.62 -2.15", "H's_wavenumbers_cm⁻¹": [1608, 1191, 486], "trapped_electrons'_Kohn–Sham_level_eV": {"r²SCAN": -0.66, "HSE06": -1.37, "DD-PBE0": -2.27, "HISS": -1.99, "HSE06, relaxed": -1.36}, "formation_energy_eV": {"r²SCAN": 4.65, "HSE06": 4.26, "DD-PBE0": 3.89, "HISS": 4.24, "HSE06, relaxed": 4.23}, "of_which_the_images'_correction_in_r²SCAN_eV": 0.11, "to_add_for_a_free_energy_eV": {"for its O, against 0.2 bar of O₂": {"100 °C": -0.39}, "for its H, against 0.05 bar of H₂": {"100 °C": 0.32}, "note": "Those two gases can't be in equilibrium together. In H₂, water sets a far lower potential for O, which wasn't calculated."}}], "level_(+1/−1)_from_the_conduction_edge_eV": {"r²SCAN": 0.63, "HSE06": 0.4, "DD-PBE0": 0.0, "HISS": 0.13, "HSE06, relaxed": 0.38}, "that_level_with_the_lower_forms_one_hop_away_eV": {"r²SCAN": 1.01, "HSE06": 0.8, "DD-PBE0": 0.38, "HISS": 0.44, "HSE06, relaxed": 0.78}, "stable_charge_at_the_conduction_edge,_before_any_hop": {"r²SCAN": "+1", "HSE06": "+1", "DD-PBE0": "−1", "HISS": "+1", "HSE06, relaxed": "+1"}, "those_methods_agree_on_it": false, "formation_energy_of_this_site's_vacancy_with_no_H,_before_any_settling_elsewhere,_by_charge_eV": {"+2": {"r²SCAN": 4.24, "HSE06": 4.57, "DD-PBE0": 5.46, "HISS": 5.6, "HSE06, relaxed": 4.59}, "0": {"r²SCAN": 3.58, "HSE06": 3.4, "DD-PBE0": 3.46, "HISS": 3.77, "HSE06, relaxed": 3.39}}, "energy_of_filling_it_from_H₂,_for_each_H,_with_electrons_at_the_conduction_edge_eV": {"from charge 0 to +1": {"r²SCAN": -0.2, "HSE06": 0.05, "DD-PBE0": 0.43, "HISS": 0.22, "HSE06, relaxed": 0.07}, "from charge +2 to +1": {"r²SCAN": -0.86, "HSE06": -1.11, "DD-PBE0": -1.56, "HISS": -1.61, "HSE06, relaxed": -1.13}}, "notes": ["In DD-PBE0, the other charge is the stable one after that hop."], "note_on_the_runs": "A run of rough relaxations has up to four, with the time of all and the steps of the longest.", "run_times": ["rough r²SCAN relaxations of a search, in our DFT code, 14 runs (162 atoms): 43 to 324 s each on 8 vCPUs (AMD EPYC).", "relaxations with a learned potential, and not DFT, 2 runs (162 atoms): 5 s each on one shared H100.", "rough r²SCAN relaxations of a search, in our DFT code, 26 runs (162 atoms): 109 to 1,747 s each on 4 vCPUs (AMD EPYC, Intel Xeon).", "r²SCAN relaxation and single point, in our DFT code, 3 runs (162 atoms): 205 to 337 s each on 8 vCPUs (AMD EPYC, Intel Xeon).", "single points in HSE06, DD-PBE0, HISS, with the search for lower states, in our DFT code, 2 runs (162 atoms): 36 to 70 s each on one H200.", "HSE06 relaxation and single point, in our DFT code, 2 runs (162 atoms): 22 to 33 s each on one H200.", "r²SCAN force constants by finite differences, in our DFT code, 3 runs (162 atoms): 181 to 296 s each on 8 vCPUs (AMD EPYC, Intel Xeon).", "single points in HSE06, DD-PBE0, HISS, with the search for lower states, in our DFT code (162 atoms): 43 s on one H100.", "HSE06 relaxation and single point, in our DFT code (162 atoms): 23 s on one H100.", "the molecule O₂ in each method, in our DFT code (2 atoms): 54 s on one H200.", "the molecule H₂ in each method, in our DFT code (2 atoms): 43 s on one H200.", "single points in r²SCAN, HSE06, DD-PBE0, HISS, with the search for lower states, in our DFT code (162 atoms): 134 s on one H200.", "single points in HSE06, with the search for lower states, in our DFT code (162 atoms): 33 s on one H200."]}